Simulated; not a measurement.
{"formula": "(NH4)2Zn(H2P2O7)2·2H2O", "space_group": "P-1", "property": "effective masses", "method": {"name": "r²SCAN+rVV10 without spin–orbit coupling or phonons, as the bare bands' conductivity masses, averaged over each edge's carriers at 300 K", "program": "The DFT code and BoltzTraP2 26.3.1"}, "notes": ["A carrier's mass is the harmonic mean over directions.", "The distance to the next band is the least at one k-point, among the states within 0.1 eV of the edge.", "A density-of-states mass gives the effective density of states at 300 K, and can lie under the conductivity mass where a band isn't parabolic.", "Values are capped at 50 mₑ. A heavier mass is only rough, and the interpolation's noise can make it far too light.", "Coordinates of k are in the reciprocal axes of the conventional cell.", "The remaining notes are on the crystal's structure and ground state.", "In a crystal of molecules, the gap in r²SCAN+rVV10 was typically 35 to 45% narrower than by G₀W₀ in our tests."], "caution": "Some of these results are doubtful; see the notes after them.", "values": {"electron_mass_mₑ": 0.51, "electron_masses_by_direction_mₑ": {"at 15° from [011]": 0.48, "at 24° from the normal to the bc plane": 0.51, "at 23° from [1−11]": 0.53}, "electron_density_of_states_mass_mₑ": 0.5, "effective_density_of_conduction_states_at_300_K_per_cm3": 9e+18, "conduction_bottom_at": "Γ", "distance_to_the_next_conduction_band_eV": 2.23, "hole_mass_mₑ": 17, "hole_masses_by_direction_mₑ": {"at 10° from b": 8.5, "at 21° from c": 20, "at 3° from the normal to the bc plane": "over 50"}, "hole_density_of_states_mass_mₑ": 12, "effective_density_of_valence_states_at_300_K_per_cm3": 1e+21, "valence_top_at": "zone-boundary point k = (0.5, 0, 0)", "distance_to_the_next_valence_band_eV": 0.07}, "structure": {"cell": {"a": 6.951, "b": 7.183, "c": 7.731, "alpha": 79.64, "beta": 68.9, "gamma": 87.53}, "sites": [["N", "2i", 0.4219, 0.7882, 0.1952], ["H", "2i", 0.1051, 0.2084, 0.6621], ["H", "2i", 0.1236, 0.3417, 0.7996], ["H", "2i", 0.2491, 0.4753, 0.0408], ["H", "2i", 0.322, 0.8929, 0.1751], ["H", "2i", 0.3633, 0.6592, 0.1959], ["H", "2i", 0.4392, 0.7857, 0.3225], ["H", "2i", 0.4048, 0.2172, 0.4385], ["H", "2i", 0.4367, 0.1852, 0.9112], ["Zn", "1a", 0, 0, 0], ["P", "2i", 0.1463, 0.2333, 0.2713], ["P", "2i", 0.27, 0.7148, 0.7355], ["O", "2i", 0.046, 0.2348, 0.7907], ["O", "2i", 0.0955, 0.7316, 0.6413], ["O", "2i", 0.1861, 0.1104, 0.1227], ["O", "2i", 0.2092, 0.1554, 0.4358], ["O", "2i", 0.2466, 0.5177, 0.8501], ["O", "2i", 0.255, 0.4309, 0.1744], ["O", "2i", 0.2615, 0.8748, 0.8382], ["O", "2i", 0.4641, 0.7327, 0.5505]], "relaxed_in": "r²SCAN+rVV10", "starting_structure": "a measured one from the Crystallography Open Database"}, "ground_state": {"method": "r²SCAN+rVV10", "program": "dft", "energy_above_hull_meV_per_atom": 1, "magnetic_order": "none"}, "notes_on_the_results": {"notes": ["The valence band comes within 0.02 eV of its top at Γ too.", "Holes, whose edge lies at the zone-boundary point k = (0.5, 0, 0): 8.50 mₑ at 10° from b, 20.0 at 21° from c and 130 at 3° from the normal to the bc plane, with a harmonic mean of 17.1. Their band comes within 0.02 eV of that edge at Γ, where the gap counts as direct. Their density-of-states mass, with all bands and valleys, is 11.8 mₑ. At the edge's own wavevector, the next band lies 0.20 eV lower. Among the states within 0.1 eV of the edge, that vertical distance falls to about 0.07 eV.", "HSE06 puts the valence top at zone-boundary point k = (0, 0.5, 0), so the holes' masses may differ from these.", "The remaining notes are on the crystal's structure and ground state.", "Its volume ends 5% smaller than in the measured structure from which it began. The calculation leaves out thermal and zero-point expansion."], "on_the_method": {"known_error": "We have no test on crystals of molecules or on bands as narrow as its holes', whose masses depend strongly on the functional, and whose real carriers often hop as small polarons."}}, "run_times": {"this_property": ["r²SCAN+rVV10 single point with band energies, 5 runs (39 atoms, 36 k-points): from 14 s (bands at 76 k-points) to 25 s (bands at 320 k-points) on 16 vCPUs (AMD EPYC), summing to 1.7 min.", "BoltzTraP2, band interpolation and Boltzmann transport (39 atoms, 6 bands, 506 irreducible k-points): 6 s on 4 vCPUs (AMD EPYC).", "Together these used 27 vCPU-minutes."]}}